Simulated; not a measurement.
{"material": "amorphous SiO₂/largely crystalline HfO₂ with an oxide layer of 75% Yb and 25% Mg", "family": "dipole layers between amorphous silica and largely crystalline hafnia", "design": {"dopant": "Mg", "codopant": "Yb", "share": 75}, "added_cations_1e14_per_cm2": {"Mg": 1.81, "Yb": 5.44}, "method": "Learned potentials made this structure. NEP89 quenched the two films, and PET-MAD relaxed them, and then, with every mass set to 25 u, melted the middle of the stack at 5000 K, held it at 3200 K for 4.5 ps, cooled it to 1400 K in 9 ps and then to 100 K, and relaxed it. r²SCAN in VASP at 420 eV (PAW, Γ point, dipole correction) then relaxed it for up to 12 steps, towards 0.12 eV/Å. Atoms tagged 0 stayed where the potentials put them, and those tagged 2 moved as one body. A threshold shift is the vacuum step of a blank, which is the same stack with a layer of HfO₂, less this stack's. The learned potential is poor for open 4f shells, so it melted Lu in place of Yb, and only the DFT relaxation tells the two apart. There Yb is trivalent, with its 4f electrons held in the core, so their levels are left out of the gap. Our DFT code has no PAW file of Eu, Gd or Yb with 4f in the core, so VASP calculated these cells. The undoped ones are our DFT code's.", "check_against_measurements": "This method missed its check: for six elements, differences between mean shifts were 0.32 V off, where 0.25 was allowed and predicting no change gives 0.44. That supports a large change's direction, and not its size. The other quantities are unchecked. No measured shift was compared for Yb.", "limits": "There is no silicon channel, gate metal or fixed charge, and the layer was put at the interface by hand. The potentials have no explicit long-range electrostatics. PET-MAD's energies favour large dipoles more than r²SCAN's do, so it probably exaggerates differences between layers. The slab's free faces can set its gap. The melt's height is fixed by an assumed volume for each oxide, which the added thickness mostly repeats.", "note": "This is one small glass. Its step scatters from glass to glass by 0.6 to 1.2 V, depending on the layer, so only the mean of many is a prediction. A state's shares are of its weight inside VASP's PAW spheres, and another division would give other shares.", "zero_of_the_shifts": "The blank only adds HfO₂ to HfO₂, which should shift nothing, yet its vacuum step lies 0.26 ± 0.05 V from that of the stack with no layer, for an unknown cause. So the zero of these shifts is unsure by about that much, and those from the blank were mostly more negative than the measured ones.", "threshold_shift_of_all_cells_V": {"mean": -0.277, "standard_error": 0.067, "cells": 126, "mean_from_the_stack_with_no_layer": -0.003}, "r2SCAN": {"vacuum_step_hafnia_less_silica_eV": 0.419, "slab_gap_eV": 3.644, "highest_filled_state_shares": {"O": 0.94, "Si": 0.0, "Hf": 0.06, "Yb": 0.0, "Mg": 0.0}, "lowest_empty_state_shares": {"O": 0.58, "Si": 0.37, "Hf": 0.0, "Yb": 0.05, "Mg": 0.0}, "threshold_shift_V": -1.695, "largest_force_left_eV_per_angstrom": 0.156, "dopants": {"Mg": {"effective_coordination_number": 4.06, "oxygen_bond_angstrom": 1.985, "share_of_its_oxygens_on_Si": 0.11, "share_of_its_oxygens_on_Hf": 0.89}, "Yb": {"effective_coordination_number": 5.51, "oxygen_bond_angstrom": 2.227, "share_of_its_oxygens_on_Si": 0.44, "share_of_its_oxygens_on_Hf": 0.74}}, "Si_O_Si_bridges": 40, "oxygens_on_one_Si": 15, "O_O_bonds": 0}, "structure_from_the_learned_potentials": {"cell_angstrom": [10.5, 10.5, 29.0], "elements": "O O O O O O Si O Si Si Si O O O O O Si Si Si O O O O O O Si Si Si O O O Si O O O O Si O O O O Si O O O O Si Si O O Si Si O O Si O O O O O Si Si Si Si O O O Si O O O Si O O Hf O O Hf Hf Hf O O O Hf O O O O Hf O O O Hf O O Hf O O O O Hf O Hf O O Hf O O O O O O Hf Hf Hf O Hf Hf O O O Hf Hf O Hf O O O Hf O Hf O O O O O O O O Hf Hf O O Hf O O O Yb O O Mg Yb Yb Mg Yb O O O O Yb O O Yb", "tags": "0100011001001011101011011001110111101000011011110111000011000001101010102222111211211221221221212221112212222111221111111222111212112121212222111111111111111111111", "positions_angstrom": [[2.609, 7.785, 8.326], [5.682, 0.602, 10.49], [5.663, 5.964, 8.542], [4.306, 8.141, 6.377], [8.296, 1.01, 6.214], [9.713, 6.1, 11.521], [7.663, 7.505, 14.019], [8.242, 5.737, 7.537], [5.286, 4.387, 8.476], [8.459, 3.374, 11.103], [10.488, 8.053, 6.491], [6.395, 3.799, 7.467], [0.767, 2.009, 9.889], [2.153, 3.563, 5.757], [5.438, 3.275, 9.671], [1.18, 9.768, 9.788], [4.367, 3.395, 14.23], [8.825, 5.439, 6.051], [1.268, 8.138, 9.158], [3.838, 4.085, 7.814], [3.192, 0.783, 9.944], [5.729, 4.355, 14.187], [0.274, 1.742, 6.047], [7.604, 2.162, 10.486], [8.4, 6.171, 14.698], [6.728, 1.001, 6.544], [0.624, 3.317, 6.291], [5.75, 9.105, 15.713], [7.745, 6.84, 9.846], [9.579, 0.242, 11.005], [6.477, 1.127, 8.172], [4.477, 10.247, 9.857], [4.578, 2.855, 15.836], [3.697, 9.152, 10.834], [2.277, 8.207, 17.835], [6.797, 8.0, 7.561], [0.444, 3.563, 9.464], [1.538, 8.068, 5.973], [9.853, 0.628, 8.242], [2.889, 5.972, 6.302], [6.051, 10.086, 6.12], [0.831, 5.982, 11.334], [1.978, 0.044, 12.454], [4.785, 4.361, 5.397], [2.824, 8.662, 15.136], [1.216, 4.683, 10.366], [2.45, 10.248, 10.994], [10.448, 0.6, 9.748], [9.567, 6.902, 5.753], [9.392, 3.811, 9.857], [3.14, 8.996, 16.697], [8.123, 6.229, 11.302], [9.976, 4.324, 5.722], [4.895, 9.647, 8.442], [7.15, 6.618, 8.354], [6.222, 2.207, 5.56], [4.757, 8.696, 16.991], [1.223, 7.316, 10.488], [7.487, 4.775, 5.288], [0.604, 3.731, 7.846], [3.409, 4.463, 6.28], [5.507, 8.925, 7.123], [6.265, 3.812, 5.846], [6.283, 1.854, 9.638], [5.155, 10.48, 15.076], [0.049, 7.833, 8.143], [7.56, 4.693, 11.491], [2.859, 7.511, 6.742], [9.092, 2.85, 12.497], [9.984, 9.557, 6.142], [3.037, 0.093, 16.84], [9.77, 0.587, 6.635], [8.816, 3.592, 21.698], [1.824, 8.843, 21.705], [7.067, 10.256, 22.183], [3.567, 1.197, 23.712], [1.98, 2.017, 15.63], [3.387, 2.011, 17.402], [1.734, 3.497, 19.532], [5.318, 2.344, 23.286], [9.986, 2.401, 18.843], [7.456, 2.309, 19.611], [3.572, 8.888, 23.663], [9.042, 9.744, 15.944], [1.688, 1.62, 18.462], [1.82, 6.121, 21.895], [7.07, 6.447, 23.707], [0.121, 4.636, 20.142], [7.068, 5.006, 22.182], [1.819, 3.593, 21.701], [7.057, 4.889, 20.067], [5.322, 3.59, 21.699], [3.568, 10.256, 22.186], [6.159, 7.897, 14.665], [8.818, 8.841, 21.701], [5.628, 4.948, 16.331], [0.07, 6.447, 23.709], [5.317, 0.869, 21.897], [7.069, 1.198, 23.708], [10.078, 0.534, 14.832], [9.793, 5.835, 16.402], [8.751, 5.12, 18.014], [8.818, 2.344, 23.283], [3.57, 3.639, 23.657], [3.627, 10.104, 20.046], [1.821, 7.592, 23.287], [1.819, 0.871, 21.897], [0.068, 1.199, 23.71], [3.571, 6.445, 23.708], [0.507, 6.392, 18.154], [2.072, 3.941, 17.482], [8.397, 1.105, 17.012], [0.069, 10.258, 22.186], [3.569, 5.006, 22.181], [7.241, 6.512, 18.759], [9.727, 7.905, 16.485], [5.595, 3.057, 19.549], [2.475, 5.978, 17.81], [3.876, 6.054, 16.322], [5.262, 4.379, 18.17], [3.625, 2.6, 19.551], [5.32, 7.593, 23.283], [1.819, 2.344, 23.285], [0.068, 8.889, 23.661], [5.321, 9.253, 19.553], [5.364, 1.509, 17.948], [2.863, 5.216, 19.616], [8.819, 0.868, 21.895], [10.459, 8.321, 18.463], [5.317, 8.841, 21.698], [6.574, 1.513, 16.167], [1.249, 5.898, 15.772], [5.32, 6.118, 21.893], [8.616, 7.934, 18.965], [7.066, 8.89, 23.658], [4.118, 2.079, 13.384], [7.069, 3.64, 23.659], [6.975, 10.156, 20.021], [0.066, 3.64, 23.656], [0.069, 5.008, 22.183], [8.82, 7.593, 23.286], [8.82, 6.12, 21.895], [0.064, 9.947, 19.996], [8.855, 3.84, 19.567], [7.432, 7.134, 12.444], [6.774, 6.425, 16.876], [7.062, 9.658, 16.48], [0.087, 1.809, 16.767], [10.325, 10.136, 17.508], [1.573, 6.117, 12.715], [1.555, 3.935, 15.358], [8.031, 3.753, 14.322], [2.691, 6.55, 14.415], [1.846, 0.144, 19.685], [8.75, 0.58, 19.19], [3.104, 4.409, 14.234], [9.981, 3.852, 15.608], [5.568, 7.379, 19.322], [7.125, 3.464, 16.247], [8.963, 0.671, 13.03], [8.488, 8.927, 14.068], [7.49, 1.614, 14.33], [3.026, 0.544, 14.349]]}, "structure_after_r2SCAN": {"cell_angstrom": [10.5, 10.5, 29.0], "elements": "O O O O O O Si O Si Si Si O O O O O Si Si Si O O O O O O Si Si Si O O O Si O O O O Si O O O O Si O O O O Si Si O O Si Si O O Si O O O O O Si Si Si Si O O O Si O O O Si O O Hf O O Hf Hf Hf O O O Hf O O O O Hf O O O Hf O O Hf O O O O Hf O Hf O O Hf O O O O O O Hf Hf Hf O Hf Hf O O O Hf Hf O Hf O O O Hf O Hf O O O O O O O O Hf Hf O O Hf O O O Yb O O Mg Yb Yb Mg Yb O O O O Yb O O Yb", "tags": "0100011001001011101011011001110111101000011011110111000011000001101010102222111211211221221221212221112212222111221111111222111212112121212222111111111111111111111", "positions_angstrom": [[2.609, 7.785, 8.326], [5.688, 0.593, 10.491], [5.663, 5.964, 8.542], [4.306, 8.141, 6.377], [8.296, 1.01, 6.214], [9.712, 6.074, 11.456], [7.663, 7.491, 13.893], [8.242, 5.737, 7.537], [5.286, 4.387, 8.476], [8.473, 3.367, 11.037], [10.488, 8.053, 6.491], [6.395, 3.799, 7.467], [0.769, 1.984, 9.887], [2.153, 3.563, 5.757], [5.436, 3.266, 9.661], [1.193, 9.767, 9.747], [4.449, 3.34, 13.948], [8.825, 5.439, 6.051], [1.267, 8.135, 9.158], [3.838, 4.085, 7.814], [3.205, 0.785, 9.868], [5.813, 4.304, 13.966], [0.274, 1.742, 6.047], [7.614, 2.142, 10.456], [8.425, 6.168, 14.539], [6.728, 1.001, 6.544], [0.624, 3.317, 6.291], [5.785, 9.091, 15.547], [7.776, 6.868, 9.804], [9.544, 0.167, 10.932], [6.477, 1.127, 8.172], [4.489, 10.247, 9.852], [4.639, 2.71, 15.52], [3.692, 9.174, 10.832], [2.296, 8.201, 17.569], [6.797, 8.0, 7.561], [0.449, 3.537, 9.452], [1.538, 8.068, 5.973], [9.853, 0.628, 8.242], [2.889, 5.972, 6.302], [6.051, 10.086, 6.12], [0.827, 5.951, 11.293], [1.921, 0.091, 12.363], [4.785, 4.361, 5.397], [2.932, 8.664, 14.9], [1.218, 4.665, 10.323], [2.442, 10.277, 10.933], [10.443, 0.583, 9.733], [9.567, 6.902, 5.753], [9.386, 3.782, 9.771], [3.165, 9.024, 16.471], [8.128, 6.215, 11.242], [9.976, 4.324, 5.722], [4.895, 9.647, 8.442], [7.15, 6.618, 8.354], [6.222, 2.207, 5.56], [4.776, 8.74, 16.835], [1.228, 7.304, 10.477], [7.487, 4.775, 5.288], [0.604, 3.731, 7.846], [3.409, 4.463, 6.28], [5.507, 8.925, 7.123], [6.265, 3.812, 5.846], [6.279, 1.848, 9.639], [5.232, 10.464, 14.876], [0.049, 7.833, 8.143], [7.561, 4.681, 11.389], [2.859, 7.511, 6.742], [9.155, 2.854, 12.398], [9.984, 9.557, 6.142], [3.05, 0.123, 16.537], [9.77, 0.587, 6.635], [8.759, 3.523, 21.355], [1.766, 8.774, 21.362], [7.009, 10.188, 21.84], [3.509, 1.128, 23.369], [1.995, 2.048, 15.353], [3.42, 2.062, 17.165], [1.686, 3.449, 19.243], [5.261, 2.275, 22.943], [9.995, 2.358, 18.592], [7.43, 2.268, 19.268], [3.514, 8.819, 23.32], [9.084, 9.718, 15.761], [1.689, 1.607, 18.133], [1.762, 6.052, 21.552], [7.012, 6.378, 23.364], [0.077, 4.596, 19.817], [7.011, 4.938, 21.839], [1.762, 3.524, 21.358], [6.997, 4.83, 19.7], [5.264, 3.521, 21.356], [3.51, 10.187, 21.843], [6.155, 7.862, 14.516], [8.761, 8.772, 21.358], [5.603, 4.88, 16.097], [0.012, 6.378, 23.366], [5.26, 0.8, 21.554], [7.011, 1.129, 23.365], [10.092, 0.516, 14.642], [9.9, 5.848, 16.188], [8.798, 5.147, 17.748], [8.76, 2.275, 22.94], [3.512, 3.57, 23.314], [3.577, 10.038, 19.718], [1.763, 7.523, 22.944], [1.761, 0.802, 21.554], [0.01, 1.13, 23.367], [3.513, 6.376, 23.365], [0.562, 6.386, 17.922], [2.086, 3.939, 17.222], [8.432, 1.062, 16.765], [0.011, 10.189, 21.843], [3.511, 4.938, 21.838], [7.323, 6.528, 18.506], [9.819, 7.892, 16.223], [5.562, 2.985, 19.274], [2.516, 5.94, 17.588], [3.922, 6.069, 16.122], [5.036, 4.159, 17.814], [3.579, 2.533, 19.284], [5.262, 7.524, 22.94], [1.761, 2.275, 22.942], [0.01, 8.82, 23.318], [5.279, 9.204, 19.228], [5.348, 1.433, 17.701], [2.865, 5.154, 19.383], [8.761, 0.799, 21.552], [10.534, 8.324, 18.206], [5.259, 8.772, 21.355], [6.59, 1.48, 15.972], [1.336, 5.89, 15.552], [5.262, 6.05, 21.55], [8.665, 7.988, 18.618], [7.009, 8.821, 23.315], [4.146, 2.059, 13.061], [7.011, 3.572, 23.316], [6.916, 10.118, 19.701], [0.008, 3.571, 23.313], [0.011, 4.939, 21.84], [8.762, 7.524, 22.943], [8.762, 6.051, 21.552], [0.055, 9.928, 19.699], [8.823, 3.79, 19.244], [7.39, 7.127, 12.329], [6.72, 6.334, 16.686], [7.115, 9.593, 16.305], [0.126, 1.784, 16.516], [10.402, 10.127, 17.248], [1.564, 6.028, 12.666], [1.577, 3.938, 15.055], [8.086, 3.756, 14.208], [2.824, 6.54, 14.251], [1.821, 0.167, 19.391], [8.712, 0.525, 18.92], [3.225, 4.398, 14.038], [10.016, 3.87, 15.379], [5.644, 7.344, 19.049], [7.134, 3.426, 16.088], [8.929, 0.651, 12.926], [8.482, 8.918, 13.902], [7.484, 1.629, 14.143], [3.097, 0.582, 14.189]]}, "run_times": ["melt and quench of 2 cells with the learned potential PET-MAD, 64 runs (163 atoms): 2,110 to 5,695 s each on 4 vCPUs (AMD EPYC, Intel Xeon).", "r²SCAN relaxation in VASP, 128 runs (163 atoms): 940 to 15,876 s each on 16 vCPUs (AMD EPYC, Intel Xeon).", "HSE06 single point in VASP, 4 runs (163 atoms): 1,570 to 2,206 s each on 16 vCPUs (AMD EPYC)."]}